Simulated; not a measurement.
{"material": "TiN(001) on PtSi(111) (MnP structure)", "family": "metal films on silicides and a germanide", "design": {"metal": "TiN(001)", "substrate": "PtSi(111)"}, "interface": "TiN(001) on PtSi(111) (MnP structure)", "metal_structure": "rock salt", "model": "A clean film on a clean face, at 0 K. It is strained to a common cell with at least six of its atoms to a layer, and never to a smaller one or a multiple of that, even where the two lattices match, so it usually meets the face at many different sites. The work of adhesion is the work to part them, or twice the metal's surface energy if that is less. The contact angle follows from it by the Young–Dupré equation.", "method": "r²SCAN+rVV10 with PAW at 450 eV, in the DFT code. The learned potential PET-MAD searched for the face's reconstruction and the film's placing, and DFT relaxed the lowest that it found, with the ceramic's lower half held and the film's outer layers rigid. There is no dipole correction. Each material's crystal and surface energy, and an insulator's band edges, were calculated once beforehand, and aren't among this design's timed runs.", "check_against_measurements": {"summary": "No measurement of wetting was found for these crystals, so the values are unchecked. On insulating oxides and halides, the same method's changes were 0.73 J/m² off, against 0.84 for predicting none.", "properties": {}}, "warnings": ["The film is perfectly ordered, and none of its elements is let gather at a face. Its contact angle is only formal."], "work_of_adhesion_J_per_m2": 1.68, "work_to_part_J_per_m2": 1.68, "work_to_part_before_sides_relax_J_per_m2": 2.27, "work_to_part_by_PET_MAD_J_per_m2": 0.83, "given_back_as_sides_relax_J_per_m2": {"film": 0.4, "ceramic": 0.19}, "contact_angle_degrees": 93, "metal_surface_energy_J_per_m2": 1.78, "ceramic_surface_energy_mean_of_both_faces_J_per_m2": 1.62, "first_layer_above_highest_ceramic_atom_angstrom": 1.9, "first_layer_to_nearest_ceramic_atom": {"N–Pt": {"least_angstrom": 2.21, "mean_angstrom": 3.22, "film_atoms": 15, "film_atoms_near_the_least": 2, "near_means_within_angstrom": 0.35}, "N–Si": {"least_angstrom": 1.84, "mean_angstrom": 3.1, "film_atoms": 15, "film_atoms_near_the_least": 2, "near_means_within_angstrom": 0.35}, "Ti–Pt": {"least_angstrom": 2.54, "mean_angstrom": 3.16, "film_atoms": 15, "film_atoms_near_the_least": 3, "near_means_within_angstrom": 0.35}, "Ti–Si": {"least_angstrom": 2.69, "mean_angstrom": 3.01, "film_atoms": 15, "film_atoms_near_the_least": 11, "near_means_within_angstrom": 0.35}}, "in_the_top_angstrom_of_a_cell_of_the_bare_face": "3 Pt and 3 Si", "area_angstrom2": 133.1, "film_principal_strains": [0.0177, -0.0234], "angle_as_laid_between_film_shortest_in_plane_bond_and_face_shortest_repeat_degrees": 18.7, "k_mesh": [4, 2, 1], "crystals": ["PtSi is indexed in Pnma, with a = 5.602 Å, b = 3.598 Å, c = 5.934 Å, as DFT relaxed it. It started from the Crystallography Open Database's entry 2106969, which PET-MAD relaxed first."], "structure_relaxed_by_PET_MAD": {"cell_angstrom": [[6.658, 0.0, 0.0], [0.824, 19.986, 0.0], [0.0, 0.0, 29.205]], "elements": ["Pt", "Pt", "Pt", "Si", "Si", "Si", "Pt", "Pt", "Pt", "Si", "Si", "Si", "Si", "Si", "Si", "Pt", "Pt", "Pt", "Si", "Si", "Si", "Pt", "Pt", "Pt", "Pt", "Pt", "Pt", "Si", "Si", "Si", "Pt", "Pt", "Pt", "Si", "Si", "Si", "Si", "Si", "Si", "Pt", "Pt", "Pt", "Si", "Si", "Si", "Pt", "Pt", "Pt", "Pt", "Pt", "Pt", "Si", "Si", "Si", "Pt", "Pt", "Pt", "Si", "Si", "Si", "Si", "Si", "Si", "Pt", "Pt", "Pt", "Si", "Si", "Si", "Pt", "Pt", "Pt", "Pt", "Pt", "Pt", "Si", "Si", "Si", "Pt", "Pt", "Pt", "Si", "Si", "Si", "Si", "Si", "Si", "Pt", "Pt", "Pt", "Si", "Si", "Si", "Pt", "Pt", "Pt", "Ti", "Ti", "Ti", "Ti", "Ti", "Ti", "Ti", "Ti", "Ti", "Ti", "Ti", "Ti", "Ti", "Ti", "Ti", "N", "N", "N", "N", "N", "N", "N", "N", "N", "N", "N", "N", "N", "N", "N", "Ti", "Ti", "Ti", "Ti", "Ti", "Ti", "Ti", "Ti", "Ti", "Ti", "Ti", "Ti", "Ti", "Ti", "Ti", "N", "N", "N", "N", "N", "N", "N", "N", "N", "N", "N", "N", "N", "N", "N", "Ti", "Ti", "Ti", "Ti", "Ti", "Ti", "Ti", "Ti", "Ti", "Ti", "Ti", "Ti", "Ti", "Ti", "Ti", "N", "N", "N", "N", "N", "N", "N", "N", "N", "N", "N", "N", "N", "N", "N", "Ti", "Ti", "Ti", "Ti", "Ti", "Ti", "Ti", "Ti", "Ti", "Ti", "Ti", "Ti", "Ti", "Ti", "Ti", "N", "N", "N", "N", "N", "N", "N", "N", "N", "N", "N", "N", "N", "N", "N"], "positions_angstrom": [[6.367, 6.49, 5.5], [4.423, 13.152, 5.5], [2.478, 19.814, 5.5], [4.056, 5.944, 5.728], [2.112, 12.606, 5.728], [6.825, 19.268, 5.728], [4.206, 0.935, 6.179], [2.261, 7.597, 6.179], [6.974, 14.259, 6.179], [5.86, 2.681, 6.113], [3.916, 9.343, 6.113], [1.971, 16.005, 6.113], [1.598, 2.088, 5.836], [6.312, 8.749, 5.836], [4.367, 15.411, 5.836], [3.238, 3.707, 6.345], [1.294, 10.369, 6.345], [6.007, 17.031, 6.345], [1.461, 5.281, 6.524], [6.174, 11.943, 6.524], [4.23, 18.605, 6.524], [5.624, 4.694, 7.447], [3.679, 11.356, 7.447], [1.734, 18.017, 7.447], [6.607, 0.835, 7.76], [4.662, 7.497, 7.76], [2.717, 14.158, 7.76], [4.127, 0.504, 8.471], [2.183, 7.166, 8.471], [6.896, 13.828, 8.471], [2.303, 2.1, 8.751], [7.017, 8.762, 8.751], [5.072, 15.424, 8.751], [3.786, 3.994, 8.802], [1.842, 10.656, 8.802], [6.555, 17.318, 8.802], [6.461, 2.941, 8.902], [4.517, 9.603, 8.902], [2.572, 16.265, 8.902], [1.311, 4.856, 9.015], [6.024, 11.518, 9.015], [4.08, 18.18, 9.015], [6.176, 6.468, 9.291], [4.232, 13.13, 9.291], [2.287, 19.791, 9.291], [3.64, 6.087, 10.049], [1.695, 12.748, 10.049], [6.409, 19.41, 10.049], [4.665, 2.18, 10.36], [2.741, 8.83, 10.376], [0.752, 15.54, 10.417], [2.163, 1.742, 11.172], [6.877, 8.436, 11.15], [4.933, 15.128, 11.178], [0.377, 3.398, 11.372], [5.084, 10.068, 11.432], [3.137, 16.708, 11.436], [1.883, 5.316, 11.537], [6.597, 11.968, 11.552], [4.615, 18.666, 11.6], [4.548, 4.275, 11.602], [2.596, 10.93, 11.593], [7.226, 17.589, 11.755], [6.046, 6.144, 11.713], [4.059, 12.818, 11.717], [2.13, 19.438, 11.687], [6.163, 1.087, 11.98], [4.233, 7.764, 12.023], [2.242, 14.446, 12.043], [3.733, 0.788, 12.69], [1.763, 7.44, 12.689], [6.459, 14.061, 12.663], [2.744, 3.62, 12.996], [0.819, 10.182, 13.02], [5.324, 17.08, 13.241], [0.192, 3.007, 13.795], [4.972, 9.695, 13.89], [2.998, 16.373, 13.924], [5.175, 4.646, 14.121], [3.217, 11.317, 14.127], [1.163, 17.833, 14.274], [2.155, 19.601, 15.448], [6.773, 6.414, 14.323], [4.966, 12.86, 14.326], [2.516, 5.577, 14.394], [0.651, 12.239, 14.312], [4.954, 19.137, 14.542], [5.995, 0.66, 14.365], [4.142, 7.357, 14.398], [2.162, 14.129, 14.451], [4.273, 2.413, 14.739], [2.359, 9.035, 14.627], [7.135, 15.727, 15.263], [1.944, 1.703, 14.684], [6.641, 8.64, 15.232], [4.845, 15.102, 15.03], [7.637, 11.076, 17.408], [4.89, 9.738, 17.42], [8.84, 8.383, 17.33], [6.383, 13.651, 17.317], [10.312, 12.345, 17.375], [7.921, 17.698, 17.344], [5.166, 16.434, 17.411], [9.204, 15.017, 17.333], [6.635, 20.427, 17.326], [10.724, 19.049, 17.347], [8.198, 24.415, 17.427], [5.507, 23.113, 17.35], [9.463, 21.818, 17.321], [6.921, 27.011, 17.389], [10.882, 25.731, 17.305], [6.871, 9.085, 17.405], [4.146, 7.729, 17.404], [8.922, 26.391, 17.397], [5.64, 11.703, 17.36], [9.596, 10.396, 17.378], [7.199, 15.733, 17.187], [4.44, 14.365, 17.397], [8.376, 13.037, 17.404], [5.961, 18.381, 17.36], [9.904, 17.057, 17.363], [7.456, 22.43, 17.39], [4.736, 21.057, 17.414], [8.672, 19.709, 17.282], [6.221, 25.071, 17.358], [10.161, 23.75, 17.358], [9.589, 10.385, 19.491], [6.883, 9.057, 19.517], [4.15, 7.722, 19.498], [8.381, 13.071, 19.481], [5.66, 11.744, 19.473], [9.884, 17.059, 19.468], [7.176, 15.733, 19.441], [4.439, 14.392, 19.502], [8.669, 19.718, 19.453], [5.95, 18.396, 19.477], [10.168, 23.725, 19.485], [7.441, 22.386, 19.474], [4.73, 21.059, 19.485], [8.942, 26.404, 19.485], [6.198, 25.056, 19.497], [7.626, 11.064, 19.443], [4.913, 9.729, 19.452], [8.848, 8.403, 19.444], [6.415, 13.737, 19.415], [10.349, 12.389, 19.444], [7.922, 17.727, 19.434], [5.205, 16.387, 19.449], [9.131, 15.061, 19.427], [6.707, 20.392, 19.426], [10.636, 19.062, 19.444], [8.189, 24.396, 19.449], [5.473, 23.058, 19.445], [9.416, 21.723, 19.428], [6.959, 27.055, 19.449], [10.899, 25.72, 19.426], [7.639, 11.066, 21.592], [4.921, 9.734, 21.592], [8.861, 8.402, 21.592], [6.417, 13.731, 21.592], [10.357, 12.399, 21.592], [7.914, 17.728, 21.592], [5.195, 16.396, 21.592], [9.135, 15.064, 21.592], [6.692, 20.393, 21.592], [10.632, 19.061, 21.592], [8.188, 24.39, 21.592], [5.47, 23.058, 21.592], [9.41, 21.726, 21.592], [6.966, 27.055, 21.592], [10.907, 25.723, 21.592], [6.891, 9.068, 21.592], [4.172, 7.736, 21.592], [8.937, 26.389, 21.592], [5.669, 11.733, 21.592], [9.609, 10.4, 21.592], [7.165, 15.73, 21.592], [4.447, 14.397, 21.592], [8.387, 13.065, 21.592], [5.944, 18.395, 21.592], [9.884, 17.062, 21.592], [7.44, 22.392, 21.592], [4.722, 21.059, 21.592], [8.662, 19.727, 21.592], [6.218, 25.056, 21.592], [10.158, 23.724, 21.592], [9.609, 10.4, 23.705], [6.891, 9.068, 23.705], [4.172, 7.736, 23.705], [8.387, 13.065, 23.705], [5.669, 11.733, 23.705], [9.884, 17.062, 23.705], [7.165, 15.73, 23.705], [4.447, 14.397, 23.705], [8.662, 19.727, 23.705], [5.944, 18.395, 23.705], [10.158, 23.724, 23.705], [7.44, 22.392, 23.705], [4.722, 21.059, 23.705], [8.936, 26.389, 23.705], [6.218, 25.056, 23.705], [7.639, 11.066, 23.705], [4.921, 9.734, 23.705], [8.861, 8.402, 23.705], [6.417, 13.731, 23.705], [10.357, 12.399, 23.705], [7.914, 17.728, 23.705], [5.195, 16.396, 23.705], [9.135, 15.064, 23.705], [6.692, 20.393, 23.705], [10.632, 19.061, 23.705], [8.188, 24.39, 23.705], [5.47, 23.058, 23.705], [9.41, 21.726, 23.705], [6.966, 27.055, 23.705], [10.907, 25.723, 23.705]]}, "structure_relaxed_by_DFT": {"cell_angstrom": [[6.658, 0.0, 0.0], [0.824, 19.986, 0.0], [0.0, 0.0, 29.205]], "elements": ["Pt", "Pt", "Pt", "Si", "Si", "Si", "Pt", "Pt", "Pt", "Si", "Si", "Si", "Si", "Si", "Si", "Pt", "Pt", "Pt", "Si", "Si", "Si", "Pt", "Pt", "Pt", "Pt", "Pt", "Pt", "Si", "Si", "Si", "Pt", "Pt", "Pt", "Si", "Si", "Si", "Si", "Si", "Si", "Pt", "Pt", "Pt", "Si", "Si", "Si", "Pt", "Pt", "Pt", "Pt", "Pt", "Pt", "Si", "Si", "Si", "Pt", "Pt", "Pt", "Si", "Si", "Si", "Si", "Si", "Si", "Pt", "Pt", "Pt", "Si", "Si", "Si", "Pt", "Pt", "Pt", "Pt", "Pt", "Pt", "Si", "Si", "Si", "Pt", "Pt", "Pt", "Si", "Si", "Si", "Si", "Si", "Si", "Pt", "Pt", "Pt", "Si", "Si", "Si", "Pt", "Pt", "Pt", "Ti", "Ti", "Ti", "Ti", "Ti", "Ti", "Ti", "Ti", "Ti", "Ti", "Ti", "Ti", "Ti", "Ti", "Ti", "N", "N", "N", "N", "N", "N", "N", "N", "N", "N", "N", "N", "N", "N", "N", "Ti", "Ti", "Ti", "Ti", "Ti", "Ti", "Ti", "Ti", "Ti", "Ti", "Ti", "Ti", "Ti", "Ti", "Ti", "N", "N", "N", "N", "N", "N", "N", "N", "N", "N", "N", "N", "N", "N", "N", "Ti", "Ti", "Ti", "Ti", "Ti", "Ti", "Ti", "Ti", "Ti", "Ti", "Ti", "Ti", "Ti", "Ti", "Ti", "N", "N", "N", "N", "N", "N", "N", "N", "N", "N", "N", "N", "N", "N", "N", "Ti", "Ti", "Ti", "Ti", "Ti", "Ti", "Ti", "Ti", "Ti", "Ti", "Ti", "Ti", "Ti", "Ti", "Ti", "N", "N", "N", "N", "N", "N", "N", "N", "N", "N", "N", "N", "N", "N", "N"], "positions_angstrom": [[6.367, 6.49, 5.5], [4.423, 13.152, 5.5], [2.478, 19.814, 5.5], [4.056, 5.944, 5.728], [2.112, 12.606, 5.728], [6.825, 19.268, 5.728], [4.206, 0.935, 6.179], [2.261, 7.597, 6.179], [6.974, 14.259, 6.179], [5.86, 2.681, 6.113], [3.916, 9.343, 6.113], [1.971, 16.005, 6.113], [1.598, 2.088, 5.836], [6.312, 8.749, 5.836], [4.367, 15.411, 5.836], [3.238, 3.707, 6.345], [1.294, 10.369, 6.345], [6.007, 17.031, 6.345], [1.461, 5.281, 6.524], [6.174, 11.943, 6.524], [4.23, 18.605, 6.524], [5.624, 4.694, 7.447], [3.679, 11.356, 7.447], [1.734, 18.017, 7.447], [6.607, 0.835, 7.76], [4.662, 7.497, 7.76], [2.717, 14.158, 7.76], [4.127, 0.504, 8.471], [2.183, 7.166, 8.471], [6.896, 13.828, 8.471], [2.303, 2.1, 8.751], [7.017, 8.762, 8.751], [5.072, 15.424, 8.751], [3.786, 3.994, 8.802], [1.842, 10.656, 8.802], [6.555, 17.318, 8.802], [6.461, 2.941, 8.902], [4.517, 9.603, 8.902], [2.572, 16.265, 8.902], [1.311, 4.856, 9.015], [6.024, 11.518, 9.015], [4.08, 18.18, 9.015], [6.176, 6.468, 9.291], [4.232, 13.13, 9.291], [2.287, 19.791, 9.291], [3.64, 6.087, 10.049], [1.695, 12.748, 10.049], [6.409, 19.41, 10.049], [4.662, 2.189, 10.34], [2.724, 8.847, 10.372], [0.752, 15.544, 10.416], [2.136, 1.794, 11.149], [6.848, 8.489, 11.146], [4.917, 15.155, 11.15], [0.33, 3.42, 11.372], [5.053, 10.095, 11.447], [3.116, 16.744, 11.45], [1.832, 5.36, 11.504], [6.572, 11.995, 11.526], [4.601, 18.672, 11.562], [4.524, 4.283, 11.588], [2.576, 10.95, 11.6], [7.225, 17.6, 11.736], [5.999, 6.178, 11.687], [4.036, 12.85, 11.687], [2.105, 19.482, 11.671], [6.115, 1.086, 11.953], [4.179, 7.774, 11.983], [2.212, 14.461, 12.006], [3.665, 0.78, 12.675], [1.674, 7.457, 12.716], [6.408, 14.059, 12.678], [2.687, 3.63, 12.929], [0.79, 10.222, 13.008], [5.328, 17.066, 13.191], [0.16, 3.046, 13.803], [4.91, 9.73, 13.896], [2.981, 16.39, 13.909], [5.099, 4.637, 14.065], [3.166, 11.366, 14.13], [1.133, 17.822, 14.282], [2.162, 19.619, 15.362], [6.695, 6.391, 14.382], [4.923, 12.879, 14.335], [2.474, 5.572, 14.374], [0.636, 12.259, 14.395], [4.967, 19.094, 14.509], [5.953, 0.655, 14.329], [4.1, 7.356, 14.306], [2.142, 14.147, 14.389], [4.22, 2.403, 14.661], [2.343, 9.06, 14.629], [7.109, 15.693, 15.207], [1.893, 1.74, 14.672], [6.56, 8.662, 15.177], [4.778, 15.133, 15.023], [7.64, 11.06, 17.286], [4.893, 9.711, 17.309], [8.845, 8.367, 17.224], [6.37, 13.609, 17.167], [10.329, 12.299, 17.241], [7.936, 17.679, 17.239], [5.173, 16.448, 17.312], [9.2, 14.959, 17.218], [6.628, 20.405, 17.219], [10.722, 19.046, 17.259], [8.187, 24.398, 17.293], [5.496, 23.09, 17.234], [9.458, 21.802, 17.213], [6.938, 26.982, 17.289], [10.892, 25.706, 17.226], [6.882, 9.046, 17.332], [4.161, 7.699, 17.341], [8.937, 26.382, 17.314], [5.634, 11.66, 17.262], [9.595, 10.351, 17.298], [7.197, 15.711, 17.106], [4.433, 14.338, 17.295], [8.387, 13.002, 17.333], [5.971, 18.368, 17.279], [9.901, 17.041, 17.28], [7.439, 22.411, 17.303], [4.725, 21.04, 17.34], [8.667, 19.696, 17.191], [6.219, 25.053, 17.292], [10.161, 23.73, 17.279], [9.592, 10.36, 19.376], [6.888, 9.024, 19.391], [4.148, 7.697, 19.389], [8.39, 13.051, 19.374], [5.666, 11.724, 19.361], [9.882, 17.033, 19.367], [7.181, 15.698, 19.304], [4.438, 14.36, 19.376], [8.675, 19.706, 19.315], [5.961, 18.396, 19.372], [10.168, 23.711, 19.377], [7.437, 22.358, 19.367], [4.73, 21.05, 19.379], [8.947, 26.385, 19.375], [6.211, 25.037, 19.392], [7.627, 11.039, 19.34], [4.917, 9.707, 19.342], [8.856, 8.384, 19.362], [6.413, 13.709, 19.297], [10.353, 12.363, 19.334], [7.921, 17.704, 19.333], [5.205, 16.37, 19.341], [9.136, 15.036, 19.326], [6.703, 20.378, 19.329], [10.639, 19.04, 19.358], [8.19, 24.374, 19.335], [5.473, 23.044, 19.35], [9.413, 21.711, 19.336], [6.96, 27.031, 19.351], [10.899, 25.698, 19.343], [7.638, 11.046, 21.488], [4.92, 9.714, 21.488], [8.86, 8.382, 21.488], [6.416, 13.711, 21.488], [10.356, 12.379, 21.488], [7.913, 17.708, 21.488], [5.195, 16.376, 21.488], [9.135, 15.044, 21.488], [6.691, 20.373, 21.488], [10.631, 19.041, 21.488], [8.188, 24.37, 21.488], [5.47, 23.038, 21.488], [9.41, 21.705, 21.488], [6.966, 27.035, 21.488], [10.906, 25.703, 21.488], [6.89, 9.048, 21.488], [4.172, 7.715, 21.488], [8.936, 26.369, 21.488], [5.668, 11.713, 21.488], [9.608, 10.38, 21.488], [7.165, 15.71, 21.488], [4.446, 14.377, 21.488], [8.386, 13.045, 21.488], [5.943, 18.374, 21.488], [9.883, 17.042, 21.488], [7.44, 22.372, 21.488], [4.721, 21.039, 21.488], [8.661, 19.707, 21.488], [6.218, 25.036, 21.488], [10.158, 23.704, 21.488], [9.608, 10.38, 23.601], [6.89, 9.048, 23.601], [4.172, 7.715, 23.601], [8.386, 13.045, 23.601], [5.668, 11.713, 23.601], [9.883, 17.042, 23.601], [7.165, 15.71, 23.601], [4.446, 14.377, 23.601], [8.661, 19.707, 23.601], [5.943, 18.374, 23.601], [10.158, 23.704, 23.601], [7.439, 22.372, 23.601], [4.721, 21.039, 23.601], [8.936, 26.369, 23.601], [6.218, 25.036, 23.601], [7.638, 11.046, 23.601], [4.92, 9.714, 23.601], [8.86, 8.382, 23.601], [6.416, 13.711, 23.601], [10.356, 12.379, 23.601], [7.913, 17.708, 23.601], [5.195, 16.376, 23.601], [9.135, 15.044, 23.601], [6.691, 20.373, 23.601], [10.631, 19.041, 23.601], [8.188, 24.37, 23.601], [5.47, 23.038, 23.601], [9.41, 21.705, 23.601], [6.966, 27.035, 23.601], [10.906, 25.703, 23.601]]}, "notes_on_the_results": {"warnings": ["The ceramic's top, from which the height is taken, is at its highest Si, and 0.44 Å above the bare face's. Of the atoms in its outer 1 Å, 3 of 9 Si have risen by 0.21 to 0.77 Å, 4 of 9 Pt have risen by 0.10 to 0.26 Å, 2 of 9 Si have sunk by 0.21 to 0.26 Å and 1 of 9 Pt has sunk by 0.25 Å. The rest have kept their heights within 0.1 Å."]}, "run_times": ["search of a film's placings with PET-MAD (216 atoms): 290 s on 16 vCPUs (AMD EPYC).", "r²SCAN+rVV10 relaxation of a slab, 5 runs (96 to 216 atoms): 112 to 978 s each on 16 vCPUs (AMD EPYC, Intel Xeon)."]}